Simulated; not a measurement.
{"formula": "Hf2Ti4Ge3N3", "space_group": "C2/c", "property": "relaxed structure and formation energy", "method": {"name": "r²SCAN", "program": "dft", "known_error": "On compounds other than oxides and halides in our tests, it missed measured formation enthalpies by 0.06 eV per atom and volumes by 1.6% on average. Its competing phases and elements may have used any of our builds. Put on one zero, their energies agreed within 0.13 meV per atom in nine of ten, but about one magnetic run in fifty ended in another state."}, "notes": ["A learned potential took the relaxation's first steps, and DFT finished it. No distortion of lower symmetry was looked for, except any that an order of spins or orbitals brings, so the crystal may be unstable against one.", "The values with spin–orbit coupling rest on a further run, with no atom moved. All the others leave it out.", "The hull is built from a list of measured and predicted phases of these elements, in the same method. Most of those were relaxed by a learned potential and then loosely by DFT, which in a few left the potential's cell as it was.", "In our tests the cohesive energies of 22 transition metals missed by 0.4 eV per atom on average, and a compound carries its elements' errors in proportion.", "The states at the Fermi level are averaged over about 0.1 eV.", "A label such as Ti1 counts that element's sites, in the structure's order.", "The formation energy is relative to hcp Hf, ω-Ti (lower in r²SCAN than its usual form), diamond Ge and N₂ molecules.", "Our list of phases has no other structure of this formula, so none was compared."], "structure": {"cell": {"a": 9.315, "b": 5.381, "c": 13.315, "beta": 103.47}, "sites": [["Hf", "8f", 0.05, 0.0835, 0.8999], ["Ti", "8f", 0.1123, 0.4177, 0.0865], ["Ti", "8f", 0.2207, 0.4164, 0.4133], ["Ge", "4e", 0, 0.5372, 0.25], ["Ge", "8f", 0.1883, 0.1052, 0.2499], ["N", "4c", 0.25, 0.25, 0], ["N", "8f", 0.083, 0.2488, 0.5]], "relaxed_in": "r²SCAN", "before_relaxation": {"source": "a calculated one from the Open Quantum Materials Database", "space_group": "C2/c", "cell": {"a": 9.315, "b": 5.386, "c": 13.432, "beta": 103.37}, "sites": [["Hf", "8f", 0.0512, 0.0838, 0.9019], ["Ti", "8f", 0.1123, 0.4187, 0.0868], ["Ti", "8f", 0.2203, 0.4161, 0.4131], ["Ge", "4e", 0, 0.5436, 0.25], ["Ge", "8f", 0.1856, 0.104, 0.2497], ["N", "4c", 0.25, 0.25, 0], ["N", "8f", 0.0827, 0.2479, 0.5]]}}, "values": {"formation_energy_eV_per_atom": -1.26, "energy_above_hull_meV_per_atom": 75, "cohesive_energy_eV_per_atom": 6.05, "band_gap_eV": 0.0, "states_at_fermi_level_per_eV_per_atom": 0.48, "unenhanced_sommerfeld_coefficient_mJ_per_K2_per_mol_of_atoms": 1.13, "density_g_per_cm3": 8.27, "volume_Å3_per_atom": 13.52, "magnetic_order": "none", "formation_energy_with_spin_orbit_eV_per_atom": -1.259, "band_gap_with_spin_orbit_eV": 0.0, "states_at_fermi_level_with_spin_orbit_per_eV_per_atom": 0.48, "dimensions_of_bonding": 3, "is_polar": false, "nearest_neighbours_Å": {"Ti–N": 2.12, "Hf–N": 2.21, "Ti–Ge": 2.7}, "neighbours": {"Hf": "3 N at 2.21 Å, 3 Ge (2 at 2.81 and 1 at 2.82 Å), 8 Ti (2 at 3.01, 5 at 3.11 and 1 at 3.12 Å) and 1 Hf at 3.15 Å", "Ti1 and Ti2": "3 N at 2.12 Å, 3 Ge at 2.70 to 2.71 Å, 5 Ti at 2.87 to 3.11 Å and 4 Hf at 3.01 to 3.12 Å", "Ge1 and Ge2": "4 Ti at 2.70 to 2.71 Å, 2 Hf at 2.81 to 2.82 Å and 4 Ge at 2.91 to 2.93 Å", "N1 and N2": "4 Ti at 2.12 Å and 2 Hf at 2.21 Å [NTi₄Hf₂ octahedron, angles 85 to 95°]"}, "lowest_mixture_of_other_formulas": [{"formula": "Hf2Ti3Ge4", "space_group": "P2_1/c", "share_of_atoms": 0.45, "formation_energy_eV_per_atom": -0.816, "structure_is_from": "Alexandria"}, {"formula": "TiN", "space_group": "Fm-3m", "share_of_atoms": 0.367, "formation_energy_eV_per_atom": -1.943, "structure_is_from": "the Materials Project"}, {"formula": "HfN", "space_group": "P6_3/mmc", "share_of_atoms": 0.133, "formation_energy_eV_per_atom": -1.918, "structure_is_from": "OQMD"}, {"formula": "Ge", "share_of_atoms": 0.05}], "energy_above_that_mixture_meV_per_atom": 75}, "notes_on_the_results": {"notes": ["Through its 3 N, Hf shares edges with 1 Hf and 2 Ti, and corners with 1 Hf (Hf–N–Hf 180°) and 8 Ti. Through its 3 N, each Ti shares edges with 1 Hf and 2 Ti, and corners with 4 Hf and 5 Ti (Ti–N–Ti 94 to 180°). That count leaves out Ge.", "The HfN in the mixture lies 39 meV per atom below a measured form, which is in space group Fm-3m (COD 1539063).", "No lower state came from starting with parallel or opposed spins."]}, "run_times": {"relaxation_and_ground_state": ["The learned potential PET-MAD, first guess at the structure, which DFT may not use (24 atoms): 9 s on 4 vCPUs (AMD EPYC).", "r²SCAN single point, 12 runs: from 16 s (24 atoms, 120 k-points, light settings) to 75 s (24 atoms, 120 k-points, spin-polarised, light settings) on 16 vCPUs (Intel Xeon), summing to 9.6 min.", "r²SCAN relaxation (24 atoms, 120 k-points, 5 steps): 35 s on 16 vCPUs (Intel Xeon).", "r²SCAN single point with band energies (24 atoms, 144 k-points, bands at 219 k-points): 51 s on 16 vCPUs (Intel Xeon).", "r²SCAN single point with density of states (24 atoms, 64 k-points, 512-point k-mesh for the density of states): 38 s on 16 vCPUs (Intel Xeon).", "r²SCAN+SOC single point with density of states (24 atoms, 64 k-points, 512-point k-mesh for the density of states): 1.8 min on 16 vCPUs (Intel Xeon).", "Together these used 3.6 vCPU-hours."]}}